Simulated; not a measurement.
{"formula": "SrPdGa2Ge", "space_group": "Cmcm", "property": "electric field gradients and quadrupole couplings", "method": {"name": "r²SCAN", "program": "our DFT code", "known_error": "In our tests on 74 crystals, 83 quadrupole couplings of various elements lay typically 10% from the measured ones, and within 25% four times in five, though small ones can be far off."}, "notes": ["The gradients are for atoms at rest. Vzz is the tensor's principal value of largest size. A coupling is the size of eQVzz/h, for the isotope's tabulated quadrupole moment Q (Stone, IAEA, INDC(NDS)-0833, 2021).", "The gradient at Pd is what is left of large parts that cancel. In our repeats of gradients over 0.3 × 10²¹ V/m² that passed our other checks, our DFT code's and VASP's sizes differed by over a quarter at 3 of 36 sites of Pd and 12 of 55 of Pt."], "caution": "Some of these results are doubtful; see the notes after them.", "values": {"sites": {"Sr": {"Vzz_1e21_V_per_m2": -2.09, "asymmetry": 0.29, "isotope": "87Sr", "quadrupole_coupling_size_MHz": 15.4, "highest_NQR_line_MHz": 2.56}, "Pd": {"Vzz_1e21_V_per_m2": 5.89, "asymmetry": 0.03, "isotope": "105Pd", "quadrupole_coupling_size_MHz": 94.0, "highest_NQR_line_MHz": 28.2}, "Ga": {"Vzz_1e21_V_per_m2": 2.35, "asymmetry": 0.83, "Vzz_axis": "at 66° to its shortest bond (to Pd)", "isotope": "69Ga", "quadrupole_coupling_size_MHz": 9.72, "highest_NQR_line_MHz": 5.39}, "Ge": {"Vzz_1e21_V_per_m2": -0.98, "asymmetry": 1.0, "isotope": "73Ge", "quadrupole_coupling_size_MHz": 4.66, "highest_NQR_line_MHz": 0.709}}}, "structure": {"cell": {"a": 6.488, "b": 10.507, "c": 5.919}, "sites": [["Sr", "4c", 0, 0.2365, 0.25], ["Pd", "4c", 0, 0.8967, 0.25], ["Ga", "8e", 0.2721, 0, 0], ["Ge", "4c", 0, 0.6536, 0.25]], "relaxed_in": "r²SCAN", "starting_structure": "a calculated one, made by putting other elements into a structure from the Materials Project or the Crystallography Open Database and relaxing it with the learned potential PET-OMat"}, "ground_state": {"method": "r²SCAN", "program": "our DFT code", "energy_above_hull_meV_per_atom": 0, "magnetic_order": "none"}, "notes_on_the_results": {"notes": ["By Löwdin's projections, Ga's p orbital along the axis of Vzz holds 0.63 electrons, and the two across it 0.71 each on average. These counts move charge from anions to cations, so they compare only between sites with like neighbours, and to about 0.03 electron. In our tests an imbalance of under 0.2 electron followed the gradient poorly.", "At Sr, Pd and Ge, a coarser mesh of k-points may change the gradient by up to a quarter, or by 0.04 × 10²¹ V/m² where it is small.", "Where the asymmetry is near 1, Vzz's sign and axis say little."]}, "run_times": {"this_property": ["Our DFT code, r²SCAN single point with electric field gradients, 2 runs (10 atoms): 13 s (1,024 k-points) and 17 s (2,112 k-points) on 16 vCPUs (AMD EPYC).", "Our DFT code, r²SCAN single point (10 atoms, 448 k-points): 49 s on 4 vCPUs (AMD EPYC).", "Together these used 11 vCPU-minutes."]}}